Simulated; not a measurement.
{"formula": "ZnGeN2", "space_group": "Pna2_1", "property": "point defect", "of": {"defect": "interstitial H"}, "method": {"name": "r²SCAN supercell at one k-point, searched from several starting structures in PBEsol, corrected for its size, and set against HSE06's band edges", "program": "VASP 6.6.1, with our DFT code for the band edges and the permittivity, and pydefect 0.10.1 for the correction", "known_error": "Hydrogen's levels were 0.07 eV from measured ones on average in eight semiconductors, though in wide gaps it came out deep where a shallow state is also seen; formation energies were 0.5 eV off for Schottky and Frenkel pairs, nearly all in halides, and a like calculation of neutral oxygen vacancies was 0.8 eV off."}, "notes": ["Charges from +1 to −1 were calculated, in a supercell of 64 atoms whose images lie 9.9 Å apart. There, at one k-point, VASP relaxed twelve defect structures with PBEsol, and then, with r²SCAN, the best at each charge that the defect held. A relaxation stops, often at its first step in the second functional, once it is predicted to gain under 4 meV more in the first or 8 meV in the second, and that gain is counted. One that runs out of steps may have up to 50 meV left. The size correction (after Kumagai and Oba) uses a static permittivity of 9.6 to 10.5 by axis.", "Only a few of its possible places were calculated, so a lower one may have been missed. Only the nearest neighbours are listed, so longer bonds may be left out. HSE06 often makes so wide a gap too narrow, by a few tenths of an eV or, in the widest, by over 2 eV, so levels may lie further from one edge or both than is given, and one just inside the true gap may be missed. The edges' error also passes into the formation energies of charged states, and of those with a shallow or localised carrier.", "The remaining notes are on the crystal's structure and ground state.", "The gap in r²SCAN is typically 20 to 30% too narrow, by our tests."], "structure": {"cell": {"a": 5.447, "b": 6.425, "c": 5.187}, "sites": [["Zn", "4a", 0.0837, 0.1245, 0], ["Ge", "4a", 0.0766, 0.6254, 0.0009], ["N", "4a", 0.0661, 0.61, 0.3596], ["N", "4a", 0.0979, 0.1403, 0.393]], "relaxed_in": "r²SCAN", "starting_structure": "a measured one from the Crystallography Open Database"}, "values": {"host_band_gap_eV": 3.25, "stable_charges": [1, -1], "transition_levels": [{"charges": "+1/-1", "above_valence_band_eV": 3.01, "below_conduction_band_eV": 0.24}], "formation_energy_with_fermi_level_at_valence_band_top_eV": {"+1": -0.39, "-1": 5.62}, "formation_energy_with_fermi_level_in_mid_gap_eV": 1.23, "growth_for_these_energies": {"favours_the_defect": "most", "chemical_potentials_from_elements_at_0_K_eV": {"H": -0.71}, "in_equilibrium_with": ["H₂ gas at 1000 K and 1 bar"]}}, "ground_state": {"method": "r²SCAN", "program": "our DFT code", "energy_above_hull_meV_per_atom": 0, "magnetic_order": "none"}, "notes_on_the_results": {"notes": ["Aligned by the mean electrostatic potential, HSE06's valence-band top lies 0.63 eV below r²SCAN's, and its conduction-band bottom 0.28 eV above r²SCAN's, whose gap is 2.34 eV with the supercell's settings. Unless it is said below, a deep level stays put while those edges move, so its depth changes by that edge's shift.", "The level (+1/−1) takes more than one electron at once (negative U), and there the charge 0 lies 0.22 eV higher by a hydrogen-like estimate.", "At a charge of +1, it has 1 N at 1.02 Å. At a charge of −1, it has 2 Ge at 1.74 to 1.86 Å and 1 Zn at 1.91 Å.", "H₂ is taken as no richer than at 1000 K and 1 bar, and all else is at 0 K. With the Fermi level less than 0.39 eV above the valence-band top its energy is below zero, so it would form until it had pushed the Fermi level back."]}, "run_times": {"this_property": ["Our DFT code, r²SCAN single point (16 atoms, 54 k-points): 8 s on 4 vCPUs (AMD EPYC).", "Our DFT code, HSE06 single point (16 atoms, 54 k-points): 57 s on 16 vCPUs (Intel Xeon).", "Our DFT code, r²SCAN single point with band energies (16 atoms, 108 k-points, bands at 4 k-points): 30 s on 4 vCPUs (Intel Xeon).", "Our DFT code, r²SCAN DFPT Γ-point phonons, permittivity and Born charges with their ground state (16 atoms, 96 k-points, 800-point k-mesh for the field's response in a reduced basis): 14 min on 16 vCPUs (AMD EPYC).", "pydefect, finite-size charge corrections, 12 runs: 2 s each on 4 vCPUs (AMD EPYC), summing to 24 s.", "Its runs, timed or not, include those on the perfect crystal, and any on an element, but not those behind its hull of competing phases."]}}